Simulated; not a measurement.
{"formula": "Y2ZnCrO6", "space_group": "P-1", "property": "magnetic ordering temperature, exchange couplings and magnons", "method": {"name": "r²SCAN+U (U = 1 eV on Cr) fit to collinear orders' energies, with a classical Monte Carlo", "program": "The DFT code and UppASD 6.0.2", "known_error": "On oxides and fluorides with a U it was mostly too low, and came within a quarter of the measured ordering temperature for 7 of 9 in our first test but only 1 of 11 in a second, where it gave 0.1 to 2 times the measured one, and it was far too high for a ferromagnetic iodide."}, "notes": ["These values belong to the calculated collinear order, which may well not be the real one, and another order would have others.", "The couplings are from the energies of collinear orders, with the relaxed crystal held. 21 runs were made, in cells of up to 40 atoms. The k-meshes have 48 to 96 points.", "The Curie–Weiss temperature is much rougher than an ordering temperature, and can have the wrong sign where couplings compete.", "A coupling's neighbours are the number of such pairs that an atom of its first site has, on average.", "With the same couplings, quantum spins S would have mean-field and Curie–Weiss temperatures (S + 1)/S times as large as these classical ones.", "With a U the couplings and magnons may still be too strong. Classical spins order too low, which can hide that in the temperature.", "The remaining notes are on the crystal's structure and ground state.", "r²SCAN+U can choose the wrong magnetic order, or give one to a crystal that really has none.", "With a U, an order of the d orbitals can distort a crystal far more than it really does."], "structure": {"cell": {"a": 5.354, "b": 5.363, "c": 5.389, "alpha": 90.97, "beta": 119.02, "gamma": 118.95}, "sites": [["Y", "2i", 0.498, 0.2461, 0.7239], ["Zn", "1a", 0, 0, 0], ["Cr", "1g", 0, 0.5, 0.5], ["O", "2i", 0.1272, 0.8141, 0.3229], ["O", "2i", 0.137, 0.3285, 0.3266], ["O", "2i", 0.4632, 0.7378, 0.8458]], "relaxed_in": "r²SCAN+U (U = 1 eV on Cr)", "starting_structure": "a guess, made by putting other elements into a known structure and scaling its cell"}, "values": {"curie_temperature_K": 16, "mean_field_temperature_K": 21, "curie_weiss_temperature_K": 21, "model_keeps_the_order": true, "magnon_bandwidth_meV": 9.0, "spin_wave_stiffness_meV_Å2": 23, "exchange_stiffness_pJ_per_m": 0.17, "mean_spins_with_what_they_induce_μB": {"Cr": 2.0}, "chief_couplings": [{"pair": "Cr–Cr", "distance_Å": 5.36, "neighbours": 2, "J_meV": 0.16}, {"pair": "Cr–Cr", "distance_Å": 5.36, "neighbours": 2, "J_meV": 0.05}, {"pair": "Cr–Cr", "distance_Å": 5.39, "neighbours": 2, "J_meV": 0.45}, {"pair": "Cr–Cr", "distance_Å": 5.45, "neighbours": 2, "J_meV": 1.07}, {"pair": "Cr–Cr", "distance_Å": 5.45, "neighbours": 2, "J_meV": 0.61}, {"pair": "Cr–Cr", "distance_Å": 5.45, "neighbours": 2, "J_meV": 0.42}, {"pair": "Cr–Cr", "distance_Å": 7.54, "neighbours": 2, "J_meV": -0.04}]}, "ground_state": {"method": "r²SCAN+U", "program": "dft", "energy_above_hull_meV_per_atom": 85, "magnetic_order": "ferromagnetic", "kind_of_order_is_decided_in_this_method": false}, "notes_on_the_results": {"notes": ["They are fitted to E = −Σ J e·e over pairs of unit vectors, so a positive J favours parallel spins. There are 7 couplings, out to 7.5 Å, which take in those of longer bonds. The fit misses the energies by 0.02 meV per spin, where those energies span 4.5 meV per spin.", "All of one atom's couplings add up to: Cr +5.42 meV.", "In the model this order is stable against every small turn, so no spiral, canting or other order lies lower.", "The magnons are from linear spin-wave theory without anisotropy. Their stiffness is the geometric mean of three principal values that run from 13 to 44 meV Å².", "The remaining notes are on the crystal's structure and ground state.", "The crystal's relaxation began in space group R-3 with 10 atoms in the primitive cell, and didn't keep that symmetry.", "In our tests on oxides of tetravalent or pentavalent Cr, so narrow a gap in r²SCAN with a U was typically a quarter of HSE06's. So it may be several times too narrow, though the only one that we could set against measurement was too wide."]}, "run_times": {"this_property": ["r²SCAN+U single point, 21 runs (spin-polarised): from 15 s (20 atoms, 96 k-points) to 57 s (40 atoms, 48 k-points) on 16 vCPUs (AMD EPYC), summing to 13 min.", "UppASD, classical Heisenberg Monte Carlo temperature scan with the model's ground state and spin waves (2 spins and 14 couplings per cell, supercells of some thousands of spins): 15 s on 16 vCPUs (Intel Xeon).", "Together these used 3.5 vCPU-hours."]}}